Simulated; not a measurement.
{"formula": "LiBH4·H2O", "space_group": "P2_1/c", "property": "relaxed structure and formation energy", "method": {"name": "r²SCAN+rVV10", "program": "dft", "known_error": "On layered crystals in our tests, it missed measured formation enthalpies by 0.08 eV per atom and volumes by 1.9% on average. Its competing phases and elements may have used one too. Put on one zero, their energies agreed within 0.13 meV per atom in nine of ten, but about one magnetic run in fifty ended in another state."}, "notes": ["The hull is built from a list of measured and predicted phases of these elements, in the same method. Most of those were relaxed by a learned potential and then loosely by DFT, which in a few left the potential's cell as it was.", "The formation energy leaves out zero-point energy, which matters with so much hydrogen.", "A label such as H1 counts that element's sites, in the structure's order.", "The formation energy is relative to bcc Li, H₂ molecules, α-rhombohedral B and O₂ molecules.", "Our list of phases has no other structure of this formula, so none was compared.", "The relaxed crystal is itself among the listed phases, one from the Materials Project.", "The gap in r²SCAN+rVV10 is typically 20 to 30% too narrow, by our tests."], "values": {"formation_energy_eV_per_atom": -0.62, "energy_above_hull_meV_per_atom": 86, "cohesive_energy_eV_per_atom": 3.37, "band_gap_eV": 6.99, "gap_is_direct": false, "least_direct_gap_eV": 7.07, "density_g_per_cm3": 0.83, "volume_Å3_per_atom": 8.84, "magnetic_order": "none", "dimensions_of_bonding": 2, "is_polar": false, "nearest_neighbours_Å": {"H–O": 0.97, "H–B": 1.22, "Li–H": 1.96}, "neighbours": {"Li": "4 H at 1.96 to 2.07 Å and 2 O at 1.99 and 2.00 Å (O–Li–O 90°) [distorted LiH₄O₂ trigonal prism]", "H1": "1 B at 1.23 Å and 2 Li at 1.96 and 2.07 Å", "H2 and H6": "1 O at 0.97 to 0.98 Å", "H3": "1 B at 1.22 Å", "H4 and H5": "1 B at 1.22 Å and 1 Li at 1.98 to 2.03 Å", "B": "4 H (3 at 1.22 and 1 at 1.23 Å)", "O": "2 H at 0.97 and 0.98 Å (104° apart) and 2 Li at 1.99 and 2.00 Å (Li–O–Li 90°)"}, "shortest_distances_of_other_pairs_Å": {"Li–Li": 2.83}, "lowest_mixture_of_other_formulas": [{"formula": "H2", "space_group": "I4/mmm", "share_of_atoms": 0.444, "formation_energy_eV_per_atom": -0.004, "structure_is_from": "the Materials Project"}, {"formula": "LiBH4", "space_group": "Pnma", "share_of_atoms": 0.333, "formation_energy_eV_per_atom": -0.374, "structure_is_from": "the Materials Project"}, {"formula": "LiBO2", "space_group": "I-42d", "share_of_atoms": 0.222, "formation_energy_eV_per_atom": -2.604, "structure_is_from": "the Materials Project"}], "energy_above_that_mixture_meV_per_atom": 86}, "structure": {"cell": {"a": 5.96, "b": 6.056, "c": 9.744, "beta": 115.17}, "sites": [["Li", "4e", 0.0025, 0.0701, 0.3623], ["H", "4e", 0.0072, 0.0991, 0.8111], ["H", "4e", 0.2062, 0.2043, 0.1053], ["H", "4e", 0.2689, 0.5805, 0.6267], ["H", "4e", 0.2954, 0.7137, 0.2926], ["H", "4e", 0.3152, 0.0365, 0.3298], ["H", "4e", 0.3774, 0.0979, 0.6239], ["B", "4e", 0.2185, 0.6071, 0.7345], ["O", "4e", 0.2028, 0.139, 0.5804]], "relaxed_in": "r²SCAN+rVV10", "before_relaxation": {"source": "a calculated one from the Materials Cloud three-dimensional crystals database, as copied in the data set Massive Atomic Diversity", "space_group": "P2_1/c", "cell": {"a": 5.897, "b": 6.086, "c": 10.02, "beta": 115.94}, "sites": [["Li", "4e", 0.0008, 0.0747, 0.3672], ["H", "4e", 0.018, 0.0988, 0.8031], ["H", "4e", 0.2056, 0.2048, 0.1092], ["H", "4e", 0.2446, 0.5541, 0.6242], ["H", "4e", 0.301, 0.7218, 0.2808], ["H", "4e", 0.3156, 0.0397, 0.3328], ["H", "4e", 0.3896, 0.1026, 0.6249], ["B", "4e", 0.2105, 0.5965, 0.7338], ["O", "4e", 0.2072, 0.1382, 0.5811]]}}, "notes_on_the_results": {"notes": ["DFT reaches this structure both by itself and after a learned potential has taken the relaxation's first steps. No distortion of lower symmetry was looked for, except any that an order of spins or orbitals brings, so the crystal may be unstable against one.", "The strongest bonds, judged by their lengths, form layers, and the shortest contact between those is H–H at 1.88 Å. Between atoms other than H it is B–O at 3.15 Å.", "No moments survive from a start with parallel spins.", "The band gap is indirect, from a point near k = (0.43, 0.29, 0.09) to Γ. The least direct gap lies at Γ. Here k is in the reciprocal axes of the conventional cell."]}, "run_times": {"relaxation_and_ground_state": ["The learned potential PET-MAD, first guess at the structure, which DFT may not use (36 atoms): 16 s on 4 vCPUs (Intel Xeon).", "r²SCAN+rVV10 single point, 2 runs (36 atoms, 36 k-points, spin-polarised): 6 to 8 s each on 16 vCPUs (AMD EPYC).", "r²SCAN+rVV10 relaxation, 4 runs (36 atoms): from 5 s (24 k-points, 5 steps) to 12 s (36 k-points, 9 steps) on 16 vCPUs (AMD EPYC), summing to 36 s.", "r²SCAN+rVV10 single point with band energies, 2 runs (36 atoms, 36 k-points): 7 s (bands at 20 k-points) and 10 s (bands at 92 k-points) on 16 vCPUs (AMD EPYC).", "Together these used 19 vCPU-minutes."]}}